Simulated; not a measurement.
{"formula": "Mn3Ge", "space_group": "P6_3/mmc", "property": "vacancy", "of": {"defect": "Ge vacancy", "ends_as": "Mn on Ge's site beside a vacancy of Mn", "charge": 0}, "method": {"name": "r²SCAN supercell, relaxed in a fixed cell", "program": "dft", "known_error": "In 25 pure metals the vacancy's energy was 0.3 eV from the measured one on average and up to 1.1 eV off; no alloy or metallic compound was checked, and of magnetic compounds only two oxides, whose O vacancies were 0.3 and 0.9 eV too high."}, "notes": ["It is in a ferrimagnetic supercell of 64 atoms that repeats every 10.3 Å.", "In the compound the chemical potential of Ge is at most its element's, and wherever it is lower, the vacancy costs less by as much.", "The remaining notes are on the crystal's structure and ground state.", "A real form can lie above another if it is made at high pressure or temperature. DFT can also misrank two forms, as r²SCAN puts rutile above anatase, and hcp Co above bcc.", "r²SCAN can give a metal moments that are too large, or that the real one lacks, and can choose the wrong order.", "r²SCAN's large moments on Mn made several metals' volumes over 5% too large in our tests."], "caution": "The crystal's structure or ground state is in some doubt; see the notes after the results.", "values": {"formation_energy_with_its_atom_put_in_its_element_eV": 1.9, "the_same_with_no_atom_moved_eV": 2.5, "element_as": "Ge (space group Fd-3m)", "change_of_net_moment_muB": 2.4}, "structure": {"cell": {"a": 5.35, "c": 4.41}, "sites": [["Mn", "6h", 0.8339, 0.6678, 0.25], ["Ge", "2c", "1/3", "2/3", 0.25]], "relaxed_in": "r²SCAN", "starting_structure": "a calculated one from the Materials Project"}, "ground_state": {"method": "r²SCAN", "program": "dft", "energy_above_hull_meV_per_atom": 36, "magnetic_order": "ferrimagnetic"}, "notes_on_the_results": {"notes": ["Relaxing moves the nearest atoms: 12 Mn by between 2.56 Å inwards and 0.06 Å outwards. One Mn atom moves into the empty site and leaves its own, so the defect is an antisite beside a vacancy of Mn. The distances that shorten by 0.4 Å or more, to under 3.6 Å, are 4 Mn–Mn from 4.61 to 2.70 Å, 1 Mn–Mn from 5.32 to 2.74 Å and 2 Mn–Mn from 3.85 to 2.79 Å.", "A learned potential (PET-OMat) gave DFT its first guess. It also pushed the atoms around this vacancy to look for other minima, and the lowest that it reached in that way led DFT to the form that counts. Such a search can miss a still lower one. Also relaxed: the same site from its first guess, 0.49 eV higher (its largest move is Mn's 0.10 Å). That comparison is only on the relaxation's coarser k-points.", "The remaining notes are on the crystal's structure and ground state.", "Another structure of this formula, one from our own calculations in space group I4/mmm, lies 29 meV per atom below the crystal.", "A non-collinear magnetic order, of which none was calculated, is likely to be lower.", "In its magnetic order, a distortion strains the crystal by up to 0.6% and shifts atoms by up to 0.06 Å, which is averaged out in the structure that is given."]}, "run_times": {"this_property": ["The learned potential PET-OMat, relaxations of a supercell with a vacancy (63 atoms, 1 defect position): 51 s on 16 vCPUs (AMD EPYC).", "r²SCAN relaxation in a fixed cell, 3 runs (3×3×3 k-mesh, spin-polarised): from 3.5 min (64 atoms, 5 steps) to 4.2 min (63 atoms, 5 steps) on 16 vCPUs (AMD EPYC), summing to 11 min.", "r²SCAN single point, 2 runs (8 atoms, spin-polarised): 8 s (216 k-points) and 42 s (1,536 k-points) on 4 vCPUs.", "r²SCAN single point (63 atoms, 3×3×3 k-mesh, spin-polarised): 2.9 min on 16 vCPUs (AMD EPYC).", "r²SCAN single point (63 atoms, 192 k-points, spin-polarised): 5.7 min on 32 vCPUs (AMD EPYC).", "Together these used 7.0 vCPU-hours.", "Its runs, timed or not, include those on the perfect crystal, but not any shared ones behind its element's energy."]}}